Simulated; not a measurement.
{"formula": "Cs3NaSe2", "space_group": "Ibam", "property": "band gap", "method": {"name": "HSE06, without phonons or spin–orbit coupling, but for the values that name the coupling", "program": "dft", "known_error": "In our tests on 150 semiconductors to which it gave 1 to 4 eV, HSE06 missed the measured gap by 0.3 eV on average, and was up to about 1 eV too narrow in ionic ones."}, "notes": ["HSE06's band edges were sought on its k-mesh, at points where the ground state's bands lie at or near their edges, and where its own levels pointed to a narrower gap. So a place that symmetry doesn't fix is usually taken from those bands, and is only rough.", "Coordinates of k are in the reciprocal axes of the conventional cell."], "structure": {"cell": {"a": 8.18, "b": 15.948, "c": 7.31}, "sites": [["Cs", "4a", 0, 0, 0.25], ["Cs", "8j", 0.2115, 0.324, 0], ["Na", "4b", 0.5, 0, 0.25], ["Se", "8j", 0.2015, 0.6061, 0]], "relaxed_in": "r²SCAN+rVV10", "starting_structure": "a calculated one from the Alexandria database"}, "values": {"band_gap_eV": 2.78, "gap_type": "indirect", "valence_top_at": "near k = (0.52, 0, 0)", "conduction_bottom_at": "Γ", "least_direct_gap_eV": 2.82, "least_direct_gap_at": "Γ", "band_gap_with_spin_orbit_eV": 2.74}, "ground_state": {"method": "r²SCAN+rVV10", "program": "dft", "energy_above_hull_meV_per_atom": 50, "band_gap_eV": 2.31, "magnetic_order": "none"}, "notes_on_the_results": {"notes": ["The gap with spin–orbit coupling is HSE06's, less the 0.04 eV that the coupling takes from the gap in r²SCAN on this structure."]}, "run_times": {"this_property": ["HSE06 single point with band energies (12 atoms, 32 k-points, bands at 4 k-points): 27 s on 32 vCPUs (Intel Xeon).", "r²SCAN single point, 2 runs (12 atoms): 9 s (24 k-points) and 15 s (75 k-points) on 4 vCPUs (AMD EPYC).", "r²SCAN single point with band energies (12 atoms, 24 k-points, bands at 47 k-points): 5 s on 16 vCPUs (AMD EPYC).", "r²SCAN single point with band energies, 2 runs (12 atoms, 24 k-points): 9 s (bands at 10 k-points) and 10 s (bands at 17 k-points) on 4 vCPUs (AMD EPYC).", "r²SCAN+SOC single point with band energies (12 atoms, 24 k-points, with a search for the band edges over many further k-points): 11 s on 16 vCPUs (AMD EPYC).", "Together these used 22 vCPU-minutes.", "Of these, the runs added for a study of the band edges with spin–orbit coupling (methods run: r²SCAN, r²SCAN+SOC) used 7.1 vCPU-minutes.", "A calculation may also rest on runs that weren't added for it."]}}